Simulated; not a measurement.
{"formula": "GdNiGe2", "space_group": "Cmcm", "property": "altermagnetism and spin splitting", "method": {"name": "r²SCAN", "program": "dft", "known_error": "Its classing of a given order agreed with a second analysis for all 137 antiferromagnets in our tests, so it is as sure as the calculated order and structure."}, "notes": ["The remaining notes are on the crystal's structure and ground state.", "r²SCAN can choose the wrong magnetic order in a metal."], "caution": "The crystal's structure or ground state is in some doubt; see the notes after the results.", "values": {"is_altermagnet": false, "largest_spin_moment_within_a_sphere_μB": 7.09}, "structure": {"cell": {"a": 4.134, "b": 16.656, "c": 4.143}, "sites": [["Gd", "4c", 0, 0.1085, 0.25], ["Ni", "4c", 0, 0.32, 0.25], ["Ge", "4c", 0, 0.4579, 0.25], ["Ge", "4c", 0, 0.7493, 0.25]], "relaxed_in": "r²SCAN", "starting_structure": "a calculated one from the Open Quantum Materials Database"}, "ground_state": {"method": "r²SCAN", "program": "dft", "energy_above_hull_meV_per_atom": 0, "magnetic_order": "antiferromagnetic"}, "notes_on_the_results": {"notes": ["In the calculated order, spins are parallel out to 4.14 Å, and opposed in all of the Gd–Gd pairs at 4.17 Å and in all at 5.55 Å. The real crystal's pattern can be another.", "It isn't an altermagnet, since an inversion takes one spin's atoms to the other's, which makes the two spins' bands the same at every k-point. None of the orders that were searched is one.", "The remaining notes are on the crystal's structure and ground state.", "Learned potentials relaxed some other structures of this formula and put them higher, and DFT didn't calculate them, so one may still be lower."]}}